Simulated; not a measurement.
{"formula": "Ga4SnTe7", "space_group": "Pmn2_1", "property": "orbital make-up of the electronic states", "method": {"name": "r²SCAN+rVV10, with Löwdin's projections of the states", "program": "our DFT code", "known_error": "In our tests on 61 crystals, our DFT code and VASP agreed within 0.05 eV on a centre and 1 point on a share nine times in ten, but another choice of orbitals often changes a share by 10 to 60% of itself, and typically moves a centre by 0.1 eV, or by 0.3 for an early metal's d and 0.7 for a metal's p."}, "notes": ["Our DFT code projects the states on free atoms' orbitals, made orthogonal by Löwdin's method, and our own script averages over energy, so counts and shares are approximate.", "A shell's centre is the mean energy of the middle 80% of its filled states, over all its element's atoms, and its marks are the means around their 10% and 90% points. Its count includes its share of the bonds, so a formally empty shell has one too.", "Energies are from the valence-band top, and states are counted down to −17 eV. A shell may have gaps between its marks, so its centre is a mean and needn't be a level. Weight in a distant band can pull a mark far out, and the centre too.", "The shares of the highest filled and the lowest empty state are means over any states that are degenerate with them. Those within 0.3 eV can differ, since a flatter band nearby can outweigh that state.", "The rest of the states lies in shells that aren't named, such as most elements' outer s, or in no orbital, as between the atoms.", "These states are calculated without spin–orbit coupling, which would split Sn 5p and Te 5p.", "The remaining notes are on the crystal's structure and ground state.", "Without spin–orbit coupling, a narrow gap in r²SCAN+rVV10 of a compound of Sb, Te, Hg or Tl can be too wide as well as too narrow."], "caution": "The crystal's structure or ground state is in some doubt; see the notes after the results.", "values": {"filled_shells": {"Ga 4s": {"electrons_per_atom": 1.2, "centre_eV": -7.09, "lower_mark_eV": -12.0, "upper_mark_eV": -4.2}, "Ga 4p": {"electrons_per_atom": 1.9, "centre_eV": null, "lower_mark_eV": null, "upper_mark_eV": -1.5}, "Sn 5s": {"electrons_per_atom": 1.9, "centre_eV": -6.08, "lower_mark_eV": -8.5, "upper_mark_eV": -1.6}, "Sn 5p": {"electrons_per_atom": 1.9, "centre_eV": -2.63, "lower_mark_eV": null, "upper_mark_eV": -0.9}, "Te 5s": {"electrons_per_atom": 1.7, "centre_eV": -10.95, "lower_mark_eV": -12.2, "upper_mark_eV": -6.0}, "Te 5p": {"electrons_per_atom": 4.2, "centre_eV": -2.5, "lower_mark_eV": -5.7, "upper_mark_eV": -0.6}}, "shares_within_0.3_eV_of_the_valence_band_top_percent": {"Te 5p": 91, "Ga 4p": 3, "Sn 5p": 1, "Te 5s": 1, "Ga 4s": 1, "the rest": 2}, "shares_within_0.3_eV_of_the_conduction_band_bottom_percent": {"Te 5p": 35, "Ga 4s": 25, "Sn 5p": 18, "Ga 4p": 11, "Te 5s": 5, "the rest": 5}, "shares_of_the_highest_filled_state_percent": {"Te 5p": 95, "Ga 4p": 1, "the rest": 2}, "shares_of_the_lowest_empty_state_percent": {"Te 5p": 38, "Ga 4s": 26, "Sn 5p": 18, "Ga 4p": 8, "Te 5s": 4, "the rest": 6}}, "structure": {"cell": {"a": 16.445, "b": 7.137, "c": 6.787}, "sites": [["Ga", "4b", 0.1252, 0.1621, 0], ["Ga", "4b", 0.2477, 0.6776, 0.0055], ["Sn", "2a", 0, 0.4601, 0.5437], ["Te", "2a", 0, 0.3727, 0.1033], ["Te", "4b", 0.1164, 0.8264, 0.135], ["Te", "4b", 0.1167, 0.1521, 0.6086], ["Te", "4b", 0.2364, 0.6772, 0.6134]], "relaxed_in": "r²SCAN+rVV10", "starting_structure": "a calculated one from the Alexandria database"}, "ground_state": {"method": "r²SCAN+rVV10", "program": "our DFT code", "energy_above_hull_meV_per_atom": 33, "magnetic_order": "none"}, "notes_on_the_results": {"notes": ["Part of Ga 4p lies far down, among the s bands, which pull its lower mark down to −11.4 eV, and can pull its centre too, which comes out at −4.78 eV, so neither is given as a value.", "Part of Sn 5p lies far down, among the s bands, which pull its lower mark down to −8.4 eV, so that isn't given as a value.", "The remaining notes are on the crystal's structure and ground state.", "Another structure of this formula, one built by analogy with a form of Ga₄SnSe₇, in space group Pc, lies 19 meV per atom below the crystal."]}, "run_times": {"this_property": ["Our DFT code, r²SCAN+rVV10 single point with density of states (24 atoms, 48 k-points, 256-point k-mesh for the density of states): 7.1 min on 16 vCPUs (Intel Xeon)."]}}